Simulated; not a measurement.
{"formula": "EuPd2Si2", "space_group": "I4/mmm", "property": "the optical frequencies, with the atoms that move in each", "method": {"name": "lattice dynamics at Γ, starting from the crystal as relaxed in revPBE", "program": "our DFT code", "run_in": "revPBE", "as_run": ["Our DFT code calculated the vibrations at Γ by perturbation theory in revPBE, for the relaxed crystal, in its magnetic order."], "in_general": "The harmonic frequencies at the zone centre of the primitive cell are calculated in the ground state's own method and magnetic order, for a metal or an insulator. They leave out the longitudinal shift, anharmonicity and the rest of the zone, so they can't show that a crystal is stable. Against 15 or more crystals' measurements, r²SCAN's and HSE06's highest frequency was typically 2 or 3% off, more if soft. Our DFT code gives the force constants, or VASP the forces on displaced atoms, from which our own scripts take them. The scripts impose the crystal's symmetry and the acoustic sum rule, and find the modes."}, "notes": ["Our DFT code calculated the vibrations at Γ by perturbation theory in revPBE, for the relaxed crystal, in its magnetic order."], "values": {"lowest_optical_vibration_at_Γ_in_cm⁻¹": 103, "highest_vibration_at_Γ_without_the_longitudinal_shift_in_cm⁻¹": 341}, "structure": {"cell": {"a": 4.27, "c": 10.055}, "sites": [["Eu", "2a", 0, 0, 0], ["Pd", "4d", 0, 0.5, 0.25], ["Si", "4e", 0, 0, 0.3792]], "relaxed_in": "revPBE", "starting_structure": "a calculated one from the Materials Project"}, "notes_on_the_results": {"notes": ["Optical vibrations at Γ in cm⁻¹, each with the element that has the largest share of its kinetic energy: 103 (×2, 62% Eu), 108 (100% Pd), 110 (×2, 91% Pd), 127 (64% Eu), 247 (81% Si), 261 (×2, 85% Si), 274 (×2, 91% Si), 341 (100% Si).", "Each element's frequency in cm⁻¹, if one of its atoms moved in every primitive cell, all in step, with the other atoms held, as a root mean square over sites and directions: Eu 94, Pd 122 and Si 265. The root mean square of all the frequencies at Γ, with the three acoustic ones as zero, is 189 cm⁻¹."]}, "run_times": {"this_calculation": ["Our DFT code, revPBE DFPT Γ-point phonons with their ground state (10 atoms, 486 k-points, spin-polarised): 4.5 min on 16 vCPUs (AMD EPYC)."]}}